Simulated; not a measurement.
{"formula": "La6PtAg5", "space_group": "Cmmm", "property": "surface energy and work function", "of": {"face": "(1 0 0)", "termination": "La6PtAg5, with La6PtAg5 at 2.66 Å beneath it as cut"}, "method": {"name": "r²SCAN on a slab", "program": "dft", "known_error": "In our r²SCAN tests, work functions were 0.2 eV too low on average and up to 0.7 (37 faces of 16 crystals), and five elements' mean surface energies within 21% of measurement; compounds' are untested."}, "notes": ["The surface stress is rough: in our test on one face of a metal, it went from 0.8 to 1.9 N/m with the mesh and the thickness.", "The cut breaks 16.4 La–Ag (3.27 to 3.34 Å), 9.8 La–La (3.68 to 3.99 Å), 3.3 Ag–Ag (3.45 to 3.68 Å) and 3.3 La–Pt (3.20 Å) bonds per nm², for the two new faces together.", "The slab is bare and stoichiometric. A learned potential (PET-OMat) chose its cut and starting positions, from which r²SCAN relaxed it, with its middle held. A reconstruction may have been missed, and no other thickness was tried.", "The values leave out spin–orbit coupling."], "structure": {"cell": {"a": 5.321, "b": 16.096, "c": 7.598}, "sites": [["La", "4k", 0, 0, 0.2346], ["La", "8n", 0, 0.3423, 0.2446], ["Pt", "2b", 0.5, 0, 0], ["Ag", "2c", 0.5, 0, 0.5], ["Ag", "4i", 0, 0.1815, 0], ["Ag", "4j", 0, 0.171, 0.5]], "relaxed_in": "r²SCAN", "starting_structure": "a calculated one from the Alexandria database", "slab": {"atoms": 48, "thickness_A": 10.6, "surface_cell": {"a": 7.6, "b": 16.1, "gamma": 90.0}}}, "values": {"surface_energy_J_per_m2": 0.84, "work_function_eV": 2.98, "tensile_surface_stress_averaged_over_directions_N_per_m": 0.8, "outer_atoms_move_out_from_slab_middle_A": {"La": {"least": -0.1, "greatest": 0.04}, "Pt": -0.37, "Ag": {"least": -0.22, "greatest": -0.12}}}, "ground_state": {"method": "r²SCAN", "program": "dft", "energy_above_hull_meV_per_atom": 24, "magnetic_order": "none"}, "run_times": {"this_property": ["The learned potential PET-OMat, first guess at the structure, which DFT may not use (12 atoms): 9 s on 4 vCPUs (AMD EPYC).", "The learned potential PET-OMat, screening and relaxations of candidate slabs, 3 runs (at most 112 atoms): from 34 s (1 face) to 3.9 min (14 faces) on 16 vCPUs (Intel Xeon), summing to 5.4 min.", "r²SCAN relaxation in a fixed cell (24 atoms, 35 k-points, cell with vacuum, 4 steps): 1.8 min on 4 vCPUs (Intel Xeon 6975P-C).", "r²SCAN relaxation in a fixed cell (48 atoms, 15 k-points, cell with vacuum, 3 steps): 61 s on 16 vCPUs (Intel Xeon).", "r²SCAN single point, 2 runs: 2.0 min (12 atoms, 792 k-points) and 3.4 min (24 atoms, 88 k-points, cell with vacuum) on 4 vCPUs.", "r²SCAN single point (48 atoms, 32 k-points, cell with vacuum): 81 s on 16 vCPUs (AMD EPYC).", "r²SCAN single point (12 atoms, 800 k-points): 7 s on one H100 GPU.", "r²SCAN relaxation in a fixed cell, 2 runs (cell with vacuum, 5 steps): 41 s (24 atoms, 49 k-points) and 79 s (48 atoms, 21 k-points) on 16 vCPUs (AMD EPYC).", "r²SCAN single point, 4 runs: from 56 s (24 atoms, 121 k-points, cell with vacuum) to 86 s (48 atoms, 44 k-points, cell with vacuum) on 16 vCPUs, summing to 4.6 min.", "Together these used 4.3 vCPU-hours and 7 s of an H100.", "These runs were for 4 cuts of its faces together."]}}